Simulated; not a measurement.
{"formula": "Sr2Mn3(HPO4)2(PO4)2", "space_group": "P2_1/c", "property": "effective masses", "method": {"name": "r²SCAN+U without spin–orbit coupling or phonons, as the bare bands' conductivity masses, averaged over each edge's carriers at 300 K", "program": "The DFT code and BoltzTraP2 26.3.1"}, "notes": ["A carrier's mass is the harmonic mean over directions.", "The distance to the next band is the least at one k-point, among the states within 0.1 eV of the edge.", "The moments are held in their order, which a real crystal may have lost at 300 K. Another order, even of nearly the same energy, can halve or double a heavy mass.", "Values are capped at 50 mₑ. A heavier mass is only rough, and the interpolation's noise can make it far too light.", "These masses can depend strongly on the U, and with the same U two codes differed by a quarter in one of our tests. Real carriers in such a crystal may hop as small polarons, which are left out.", "Coordinates of k are in the reciprocal axes of the conventional cell.", "The remaining notes are on the crystal's structure and ground state.", "In our tests on oxides of divalent Mn or Ni, the gap in r²SCAN with a U was mostly too narrow, by up to 1.8 eV.", "r²SCAN+U can choose the wrong magnetic order, or give one to a crystal that really has none."], "caution": "Some of these results are doubtful; see the notes after them.", "values": {"electron_mass_mₑ": 0.53, "electron_masses_by_direction_mₑ": {"at 9° from [10−1]": 0.54, "across that direction": 0.52}, "electron_density_of_states_mass_mₑ": 0.52, "effective_density_of_conduction_states_at_300_K_per_cm3": 9.3e+18, "conduction_bottom_at": "Γ", "distance_to_the_next_conduction_band_of_its_spin_eV": 0.55, "hole_mass_mₑ": "over 50", "hole_masses_by_direction_mₑ": {"along c": 36, "along b": "over 50", "normal to the bc plane": "over 50"}, "hole_density_of_states_mass_mₑ": 16, "effective_density_of_valence_states_at_300_K_per_cm3": 1.5e+21, "valence_top_at": "zone-boundary point k = (0, 0.5, 0)", "distance_to_the_next_valence_band_of_its_spin_eV": 0.12}, "structure": {"cell": {"a": 7.86, "b": 8.758, "c": 9.655, "beta": 101.67}, "sites": [["Sr", "4e", 0.4265, 0.0231, 0.2662], ["Mn", "2a", 0, 0, 0], ["Mn", "4e", 0.106, 0.6437, 0.0952], ["H", "4e", 0.3954, 0.1575, 0.9285], ["P", "4e", 0.144, 0.2029, 0.7305], ["P", "4e", 0.3503, 0.7155, 0.438], ["O", "4e", 0.0601, 0.1799, 0.8601], ["O", "4e", 0.063, 0.0945, 0.6091], ["O", "4e", 0.1205, 0.1293, 0.1849], ["O", "4e", 0.2427, 0.6246, 0.5244], ["O", "4e", 0.299, 0.6965, 0.2783], ["O", "4e", 0.3419, 0.1715, 0.7746], ["O", "4e", 0.3513, 0.6167, 0.9855], ["O", "4e", 0.4563, 0.1547, 0.0331]], "relaxed_in": "r²SCAN+U (U = 1.7 eV on Mn)", "starting_structure": "a measured one from the Crystallography Open Database"}, "ground_state": {"method": "r²SCAN+U", "program": "dft", "energy_above_hull_meV_per_atom": 0, "magnetic_order": "antiferromagnetic"}, "notes_on_the_results": {"notes": ["Holes, whose edge lies at the zone-boundary point k = (0, 0.5, 0): 36.0 mₑ along c, 100 along b and 3200 normal to the bc plane, with a harmonic mean of 79. Their density-of-states mass, with all bands and valleys, is 15.6 mₑ. At the edge's own wavevector, the next band of its spin lies 0.14 eV lower. Among the states within 0.1 eV of the edge, that vertical distance falls to about 0.12 eV.", "The remaining notes are on the crystal's structure and ground state.", "In rougher runs, whose k-points may differ, another magnetic order lies only 2.7 meV per Mn above the one that is given, and has a gap in r²SCAN+U that is about 0.4 eV narrower."], "on_the_method": {"known_error": "We have no test on magnets or on bands as narrow as its holes', whose masses depend strongly on the functional and the U, and whose real carriers often hop as small polarons."}}, "run_times": {"this_property": ["r²SCAN+U single point with band energies, 5 runs (54 atoms, 60 k-points, spin-polarised): from 89 s (bands at 46 k-points) to 6.7 min (bands at 320 k-points) on 16 vCPUs (AMD EPYC), summing to 20 min.", "BoltzTraP2, band interpolation and Boltzmann transport (54 atoms, 8 bands, 388 irreducible k-points): 4 s on 4 vCPUs (AMD EPYC).", "Together these used 5.4 vCPU-hours."]}}